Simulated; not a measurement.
{"formula": "BaTiCuAs2", "space_group": "I-4m2", "property": "magnetocrystalline anisotropy and orbital moments", "method": {"name": "r²SCAN with spin–orbit coupling, in the projected form, by second variation, summed by tetrahedra", "program": "dft", "known_error": "On 20 ferromagnetic metals in our tests, given their measured structures and orders, it had the measured easy direction for 16 and the anisotropy constant within a factor of two for 10, but another order can reverse its sign. r²SCAN has no unique form for spins that can tilt. On 60 random magnets with small cells, in the DFT code but with smearing, older PAW data and coarser k-meshes, the spin–orbit part in its multicollinear form, which we trust less, differed from the projected form's by a median of 21%, and had the other sign for 6. In the projected form, second variation came within 10% of self-consistent runs for 56 of the 58 of those that had both."}, "notes": ["The anisotropy is for 0 K, and includes the dipolar energy. We haven't tested the orbital moments against measurements.", "The remaining notes are on the crystal's structure and ground state.", "r²SCAN can give a metal moments that are too large, or that the real one lacks, and can choose the wrong order."], "caution": "The crystal's structure or ground state is in some doubt; see the notes after the results.", "values": {"anisotropy_constant_MJ_per_m3": -0.14, "anisotropy_energy_meV_per_magnetic_atom": -0.1, "easy_plane_at_right_angles_to": "c", "direction_is_clear_of_the_k_point_error": true, "spin_magnetisation_T": 0.08, "orbital_moments_μB": {"spins along c": {"Ba": -0.002, "Ti": -0.011}, "spins along a": {"Ba": -0.003, "Ti": -0.031}}}, "structure": {"cell": {"a": 4.083, "c": 13.544}, "sites": [["Ba", "2a", 0, 0, 0], ["Ti", "2c", 0, 0.5, 0.25], ["Cu", "2d", 0, 0.5, 0.75], ["As", "4e", 0, 0, 0.3575]], "relaxed_in": "r²SCAN", "starting_structure": "a calculated one from the Alexandria database"}, "ground_state": {"method": "r²SCAN", "program": "dft", "energy_above_hull_meV_per_atom": 0, "magnetic_order": "ferromagnetic", "kind_of_order_is_decided_in_this_method": false}, "notes_on_the_results": {"notes": ["Spin–orbit coupling is added to the collinear state by second variation. In r²SCAN the spin moments within atomic spheres are Ti 0.60 μB.", "The spins lie in the plane at right angles to c. Along c they cost 0.101 meV per magnetic atom more, so K = −0.143 MJ/m³, to within about 0.018 from the k-points and how they are summed.", "In meV per magnetic atom, the energy along a less that along c is made of −0.074 from spin–orbit coupling in second variation with smearing, −0.026 from removing the smearing and −0.001 from the dipolar fields between the atoms (without a sample's shape). Half the change in each element's spin–orbit energy is Ba −0.007, Ti −0.044, Cu +0.005, As −0.027. That splits what two elements cause together equally between them, and would add up to the first part if second order were exact.", "Orbital moments are means over a site's atoms, projected on orthogonalised (Löwdin) atomic orbitals, in second variation, and positive where parallel to the atom's spin.", "The anisotropy field 2|K|/M would be 4.3 T, but no field, magnetic hardness or energy product is given as a value where μ₀M is under 0.2 T.", "The dipolar part is summed over the spin density of the run without spin–orbit coupling. It leaves out each atom's field on itself, taking an atom to be all the points that lie nearest to it.", "In its projected form, r²SCAN sees the spin density only along the direction that is being tested, so a tilt of the spins away from that direction has no exchange field.", "The finest k-mesh has 3,888 points. The directions' energies are summed on it by tetrahedra, which have no smearing but converge more slowly with the k-mesh. The density, the spin and orbital moments and the elements' shares have a Gaussian smearing of 0.1 eV. The PAW data and the cutoff, of 495 eV, are the defaults of the DFT code.", "The remaining notes are on the crystal's structure and ground state.", "The magnetic order is undecided, since the lowest states are too close to rank with confidence."]}, "run_times": {"this_property": ["r²SCAN single point (5 atoms, 486 k-points, spin-polarised): 60 s on 4 vCPUs (Intel Xeon).", "NumPy and SciPy, dipolar sum over the spin density: 8 s on 4 vCPUs (Intel Xeon).", "r²SCAN single point with force-theorem magnetic anisotropy, continued from the converged state (5 atoms, 486 k-points, 3,888-point k-mesh for the non-self-consistent bands, spin-polarised): 7.5 min on 4 vCPUs (Intel Xeon).", "Together these used 35 vCPU-minutes."]}}